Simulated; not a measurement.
{"property": "migration barrier of a dopant or an impurity", "host": "TaN", "host_structure": "WC-type", "guest": "Ga", "defect": "Ga on a site of Ta, paired with a vacancy of Ta", "definition": "The highest point of the lowest path that was found on which the guest can travel without end in at least one direction, counted from the defect's lowest form (a form is a relaxed local minimum). As for diffusion in equilibrium, the path needn't pass through that form, though a guest that starts there has to get out of it first. Only paths on which the vacancy stays within 4.2 Å of the guest's site count, so the path has any way that the vacancy needs round the guest as well as their exchange. At most one host atom may be on a site of another element, and it has to stay near the guest. It leaves out the energy to form the vacancy.", "method": "Plane-wave PAW DFT in our DFT code, on the host's r²SCAN lattice, with the supercell fixed and all atoms free. Forms were relaxed from many starts and joined by climbing-image elastic bands, in r²SCAN at 420 eV, in 96 sites with 2×2×2 k-points. In all it took 21 relaxations and 25 bands in r²SCAN. r²SCAN's barrier is from single points on the deciding structures, at 520 eV with 5×5×4 k-points. It has no spin polarisation. There is no zero-point, thermal, spin–orbit or added dispersion term.", "known_errors": "r²SCAN missed 10 measured activation energies of solutes in Cu and Al by 0.23 eV on average (at worst 0.56 too low). No other host was checked. The search can miss a lower form or path. A second one, with other random starts and twice the effort, moved 3 of 97 barriers by over 0.1 eV. VASP, on the same structures, came within 0.02 eV of 18 r²SCAN barriers of closed-shell defects in hosts with a gap, on average, and 0.11 at worst.", "migration_barrier_eV": {"r2SCAN": 3.28}, "r2SCAN_barrier_is_for_travel": "within the (0 0 1) plane", "highest_hop_in_which_the_guest_moves": {"top_over_the_lowest_form_eV": {"r2SCAN": 0.76}, "top_over_its_own_lower_end_in_r2SCAN_as_relaxed_eV": 0.65}, "directions": {"about": "These are r²SCAN's as relaxed, and those by extent count from form A. Directions and planes are in the conventional cell, and stand for their equivalents, which together may span more dimensions than one path does. All but the lowest had a lighter search, and so are upper bounds.", "r2SCAN_barriers_by_extent_of_travel_eV": {"within the (0 0 1) plane": 3.18, "in all three dimensions": 4.24}}, "path": {"about": "Structures and energies here are r²SCAN's as relaxed, before the final single points, and energies count from form A. A letter stands for all of a form's copies by symmetry, and a hop may be taken either way. Up to five of the lowest forms are listed, with those on the path. Other atoms than those named may lie well off their sites.", "forms": {"A": {"r2SCAN_energy_eV": 0.0, "is": "Ga on a site of Ta, with a site of Ta empty 2.9 Å from its own. Nearest to the guest are 6 N at 2.20 to 2.38 Å."}, "B": {"r2SCAN_energy_eV": 0.06, "is": "Ga 0.9 Å from a site of Ta, with a site of Ta empty 2.9 Å from its own. Nearest to the guest are 3 N at 1.95 to 1.96 Å."}, "C": {"r2SCAN_energy_eV": 0.48, "is": "Ga between the sites, which leaves two sites empty, 2.9 Å apart. Nearest to the guest are 2 N at 1.90 Å."}, "D": {"r2SCAN_energy_eV": 0.73, "is": "Ga on a site of Ta, with a site of Ta empty 4.1 Å from its own. Nearest to the guest are 6 N at 2.21 to 2.38 Å."}, "E": {"r2SCAN_energy_eV": 2.4, "is": "Ga 0.6 Å from a site of Ta, with a site of Ta empty 2.9 Å from its own. Nearest to the guest are 2 N at 1.97 Å and 1 Ta at 2.44 Å."}}, "hops": [{"hop": 1, "between": ["A", "C"], "largest_moves": "Ga by 1.6 Å", "r2SCAN_energies_along_it_eV": [0.0, 0.32, 0.65, 0.58, 0.5, 0.48]}, {"hop": 2, "between": ["A", "E"], "largest_moves": "Ta by 1.6 Å", "r2SCAN_energies_along_it_eV": [0.0, 0.94, 2.1, 2.46, 2.4]}, {"hop": 3, "between": ["A", "A"], "largest_moves": "Ta by 2.8 Å", "r2SCAN_energies_along_it_eV": [0.0, 0.68, 2.53, 3.18, 2.68, 1.73, 0.44, 0.0], "is_the_highest": true}], "a_sequence_of_hops_that_repeats": [1, 1, 2, 2, 3], "at_the_highest_saddle": "Nearest to the guest are 4 N at 2.23 Å, 2 N at 2.51 Å and 2 Ta at 2.72 Å."}, "r2SCAN_as_relaxed_by_sites_in_the_supercell_eV": {"96": 3.18}, "structures": {"about": "The cells are the host's r²SCAN ones. The atoms are those within 4.5 Å of the guest, in Å from it, as r²SCAN relaxed them. The saddle needn't lie beside the lowest form.", "space_group": "P-6m2 (187)", "conventional_cell_ang": [[2.936, 0.0, 0.0], [-1.468, 2.543, 0.0], [0.0, 0.0, 2.885]], "supercell_ang": [[0.0, -10.171, 0.0], [-8.808, 5.085, 0.0], [0.0, 0.0, -11.538]], "lowest_form": ["Ga 0.00 0.00 0.00", "N -1.39 -0.78 -1.52", "N -1.39 -0.78 1.52", "N 1.55 -0.80 -1.51", "N 1.55 -0.80 1.51", "N 0.17 1.85 -1.48", "N 0.17 1.85 1.48", "Ta 1.57 -2.31 0.00", "Ta -2.79 0.09 0.00", "Ta -1.36 -2.45 0.00", "Ta 0.14 0.10 -2.86", "Ta 0.14 0.10 2.87", "Ta -1.30 2.62 0.00", "Ta 1.63 2.65 0.00", "N 0.13 -3.28 -1.43", "N 0.13 -3.28 1.43", "N -2.79 1.79 -1.43", "N -2.79 1.79 1.43", "N 3.06 1.91 -1.47", "N 3.06 1.91 1.47", "Ta -1.35 -2.44 -2.89", "Ta -1.35 -2.44 2.89", "Ta -2.80 0.10 -2.89", "Ta -2.80 0.10 2.89", "Ta 1.60 -2.43 -2.88", "Ta 1.60 -2.43 2.88", "Ta -1.31 2.65 -2.88", "Ta 3.07 0.10 -2.75", "Ta -1.31 2.65 2.88", "Ta 3.07 0.10 2.75", "Ta 1.62 2.67 -2.88", "Ta 1.62 2.66 2.88"], "highest_saddle": ["Ga 0.00 0.00 0.00", "N 0.22 1.64 1.50", "N 0.22 1.64 -1.50", "N -1.31 -1.01 1.50", "N -1.31 -1.01 -1.50", "N 1.61 -0.93 1.69", "N 1.61 -0.93 -1.69", "Ta -1.24 2.42 0.00", "Ta -2.72 -0.14 0.00", "Ta 2.42 -1.40 0.00", "Ta 0.18 -0.11 2.91", "Ta 0.18 -0.11 -2.91", "Ta 1.69 2.42 0.00", "Ta -1.25 -2.68 0.00", "N -2.70 1.56 1.45", "N -2.70 1.56 -1.45", "N 3.11 1.69 1.49", "N 0.09 -3.54 1.49", "N 3.11 1.69 -1.49", "N 0.09 -3.54 -1.49", "Ta -1.27 2.43 2.89", "Ta -1.27 2.43 -2.89", "Ta -2.74 -0.12 2.89", "Ta -2.74 -0.12 -2.89", "Ta 1.67 2.46 2.88", "Ta 1.67 2.46 -2.89", "Ta -1.30 -2.67 2.89", "Ta -1.30 -2.67 -2.89", "Ta 3.14 -0.09 2.84", "Ta 3.14 -0.09 -2.84", "Ta 1.65 -2.67 2.84", "Ta 1.65 -2.67 -2.84"]}, "warnings_in_any_run_including_those_set_aside": {"cutoff_below_recommended": "The cutoff of 420 eV is below the recommended 500 eV.", "neb_end_point": "The last end point has a residual force of 0.136 eV/Å, so the barrier from this end point is underestimated.", "neb_electronic_states": "The barrier may be based on energies from two different electronic states."}, "run_times": ["a stretch of the search, which is many r²SCAN relaxations and elastic bands, in our DFT code, 3 runs (95 atoms): 614 to 6,342 s each on 16 vCPUs (AMD EPYC).", "r²SCAN single point, at the higher cutoff and on the finer mesh, in our DFT code, 4 runs (95 atoms): 277 to 370 s each on 16 vCPUs (AMD EPYC)."]}